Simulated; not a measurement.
{"fragment": "CH3", "formula": "CH3", "covered_by": "Br*, 10 in the cell, or 6.5 a nm²", "face": "NbSi₂(10-12)", "about": "Part of a network of reactions for the thermal atomic layer deposition of NbSi2 on itself. The slab was cut from the crystal at rev-vdW-DF2's lattice (a = 4.810, c = 6.607 Å), and is 7.6 Å thick, with its lowest 52% of atoms held and Si outermost. In rev-vdW-DF2 it had the lowest surface energy, by only 1 to 3%, of 24 endings of 6 low-index faces that aren't polar, each in its smallest cell, at chemical potentials midway between those of the film's equilibria with its two neighbouring solids. In rev-vdW-DF2's tests of this slab with Cl, CO and an adatom, a finer k-mesh than the energies' moved an energy of adsorption by up to 0.006 eV (0.5%), a wider cell (where the site was the same) by 0.01 eV (1.0%), and more held layers by 0.03 eV (2.5%), where the percentages are of those energies' mean size.", "method": "Plane-wave PAW DFT in our DFT code. rev-vdW-DF2 made the structures and vibrations, from starts that learned potentials proposed, and r²SCAN+rVV10, optB88-vdW and RPBE are single points on those structures. optB88-vdW is close kin to rev-vdW-DF2, so their agreement shows little. RPBE has no dispersion, so it binds large fragments too weakly, to the slab and to each other. A star marks what is adsorbed. Energies are electronic, with no zero-point energy unless they say so. PET-MAD ran with D3 dispersion. The slab is Nb27Si60, with its lowest 45 atoms held, in a cell of 1.53 nm² by 22.5 Å, with a dipole correction. Its k-mesh is 2×2 shifted for structures and 3×3 shifted for energies, which are extrapolated from a Gaussian smearing of 0.2 eV. Each energy had a search for lower electronic states. rev-vdW-DF2's also tested for a magnet, and the other methods have spin only where it found one. In a bond or a structure the slab's atoms are marked (s) and the layer's (l), and z is from the slab's highest atom under the layer alone. Atoms count as bonded within 1.22 times the sum of their covalent radii plus 0.1 Å, and hollows of different stacking aren't told apart. Wavenumbers are with the slab held still, so by the reduced mass the stretch of a bond to one of its atoms is too low, by up to about half where that atom is much the lighter. The layer is held still too, so the stretch of a heavy atom's bond to one of its light atoms can be several times too low. The layer's copies are spectators, and whatever the equation names is added to them. Every structure has that same count, which stay whole on the slab but are arranged anew, and its energy is taken against the layer alone, as its own search arranged it, which needn't be the lowest way. What is added can squeeze the spectators into the rest of a small cell, which can cost more than on a wide face at this coverage. Only a metal atom that is added, bare or in a complex, may bond to spectators, and not if one of its ligands is their like. Any other bond to one counts as another species, and so as another step. Whether such a layer would form, or last at a process's temperature, isn't tested here.", "the_layer_alone_in_rev-vdW-DF2": {"copies_by_their_bonds": {"Br to 1 Nb and 1 Si": 6, "Br to 1 Si": 3, "Br to 1 Nb and 2 Si": 1}, "it_rebuilds_the_face": "It moves atoms of the slab by up to about 1.2 Å."}, "known_errors": ["Against 9 binding energies of H, O and small molecules on Ru, Rh and Ir, derived from measurements, the mean absolute error was 0.33 eV (29% of the mean size) in rev-vdW-DF2, 0.49 (43%) in r²SCAN+rVV10, 0.33 (29%) in optB88-vdW and 0.29 (25%) in RPBE. In rev-vdW-DF2, all of them were too strong. RPBE's error is mostly that of NH₃ and two alkanes, which it binds too weakly or not at all. In rev-vdW-DF2, 7 differences between them of over 0.2 eV (0.61 on average) were 25% off, and 100% had the right sign. So rev-vdW-DF2 missed our pass mark (0.2 eV and 25%, with differences under 50% off and 85% right in sign). Trends between faces are barely tested. No measured case had a halogen, a precursor or a large ligand, or was on Mo or a compound.", "That check is of clean faces. Among spectators only two values were checked, water's binding among O on Ru and CO's barrier to burning among O on Rh (with 0.44 of a layer, against the measured 0.5), and the mean absolute error was 0.18 eV (20% of the mean size) in rev-vdW-DF2, 0.33 (37%) in r²SCAN+rVV10, 0.18 (21%) in optB88-vdW and 0.27 (30%) in RPBE. These are too few for a pass.", "A lower arrangement may exist. A fragment that is no step's reactant has seldom had such a start.", "Of 161 random states and tops on covered faces, a search twice as long from another seed found one lower by over 0.1 eV for 29 (18%), by 1.12 eV at most, and only a higher one for 25. It found one for 1 of the 2 that had none.", "In 14 random cases with no spin in the narrower cells, VASP's r²SCAN+rVV10 gave the saddles' heights over their two ends within 0.008 eV of this program's on average (1.0% of their mean size), and 0.04 eV at worst."], "search": "The learned potential PET-MAD relaxed 118 starts, and then 64 changes to the lowest. Some were set aside, as it bonded to a spectator (13 starts); a spectator rose out of contact with the slab (2 starts). Another learned potential relaxed the lowest again. DFT relaxed 3 of the proposed structures.", "reaction": "CH3(g) → CH3*", "its_energy_eV": {"covered": {"rev-vdW-DF2": -2.07, "r²SCAN+rVV10": -1.92, "optB88-vdW": -2.09, "RPBE": -1.34, "range": "0.75 eV, 40% of their mean size (0.17 eV without RPBE)", "signs": "agree"}, "clean": {"rev-vdW-DF2": -2.55, "r²SCAN+rVV10": -2.52, "optB88-vdW": -2.48, "RPBE": -2.03}}, "rise_from_the_clean_face_eV": {"rev-vdW-DF2": 0.49, "r²SCAN+rVV10": 0.6, "optB88-vdW": 0.4, "RPBE": 0.69, "range": "0.29 eV, 53% of their mean size (0.20 eV without RPBE)", "signs": "agree"}, "in_rev-vdW-DF2": {"bonded": "C to 1 Si", "bonded_on_the_clean_face": "C to 1 Nb and 1 Si; H to 1 Nb", "bonds_to_the_slab_Å": {"C1–Si(s)": [1.9]}, "own_bonds_Å": {"C1–H2": 1.09, "C1–H3": 1.1, "C1–H4": 1.1}, "bader_charge_e": -0.61, "bader_charges_e": {"C1": -0.71, "H2": 0.04, "H3": 0.03, "H4": 0.03}, "work_function_eV": {"the_layer_alone": 4.99, "with_it": 5.06}, "to_the_nearest_spectators_Å": ["H2–Br(l) 2.56", "H2–Br(l) 2.81", "H3–Br(l) 2.85"], "structure_Å": "C1 0.00 0.00 1.27; H2 -0.87 -0.53 1.67; H3 0.91 -0.42 1.73; H4 -0.08 1.07 1.53; Si(s) 0.16 -0.12 -0.62; Br(l) -1.36 -2.99 1.16; Br(l) -3.32 -0.06 0.40; Br(l) 2.75 -2.57 1.40"}, "notes_on_the_results": {"doubts": ["CH3*, with the layer, moves an atom of the slab by about 1.2 Å, so it doesn't simply lie on the face as that was cut."]}, "run_times": ["a search for a fragment's layers with the learned potential PET-MAD (109 atoms): 3,248 s on 16 vCPUs (AMD EPYC).", "anneals by molecular dynamics, and relaxations with a learned potential, and not DFT (97 atoms): 101 s on one shared H100.", "relaxations with a learned potential, and not DFT, 2 runs (97 to 101 atoms): 1 to 2 s each on one shared H100.", "rev-vdW-DF2 relaxation of a slab in our DFT code, 8 runs (97 to 101 atoms): 79 to 200 s each on 16 vCPUs (AMD EPYC, Intel Xeon).", "rev-vdW-DF2 single point on a slab in our DFT code, with a search for lower electronic states, 4 runs (97 to 101 atoms): 21 to 357 s each on 16 vCPUs (AMD EPYC, Intel Xeon).", "a search for a fragment's poses with the learned potential PET-MAD (91 atoms): 229 s on 16 vCPUs (Intel Xeon).", "a search for a fragment's poses among spectators with the learned potential PET-MAD (101 atoms): 383 s on 16 vCPUs (AMD EPYC).", "r²SCAN+rVV10 single point on a slab in our DFT code, with a search for lower electronic states, 2 runs (97 to 101 atoms): 127 to 188 s each on 16 vCPUs (AMD EPYC, Intel Xeon).", "optB88-vdW single point on a slab in our DFT code, with a search for lower electronic states, 2 runs (97 to 101 atoms): 52 to 63 s each on 16 vCPUs (AMD EPYC).", "RPBE single point on a slab in our DFT code, with a search for lower electronic states, 2 runs (97 to 101 atoms): 31 to 42 s each on 16 vCPUs (AMD EPYC).", "rev-vdW-DF2 force constants of an adsorbate by finite differences in our DFT code (101 atoms): 560 s on 16 vCPUs (Intel Xeon)."]}